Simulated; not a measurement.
{"formula": "Ca2La2MgTi3O12", "space_group": "P2_1/c", "property": "electric field gradients and quadrupole couplings", "method": {"name": "r²SCAN", "program": "dft", "known_error": "In our tests on 74 crystals, 83 quadrupole couplings of various elements lay typically 10% from the measured ones, and within 25% four times in five, though small ones can be far off."}, "notes": ["The gradients are for atoms at rest. Vzz is the tensor's principal value of largest size. A coupling is the size of eQVzz/h, for the isotope's tabulated quadrupole moment Q (Stone, IAEA, INDC(NDS)-0833, 2021). A site's number counts its element's sites in the structure's order.", "The remaining notes are on the crystal's structure and ground state.", "The gap in r²SCAN is typically 20 to 30% too narrow, by our tests."], "caution": "Some of these results are doubtful; see the notes after them.", "structure": {"cell": {"a": 15.545, "b": 5.456, "c": 5.51, "beta": 90.12}, "sites": [["Ca", "4e", 0.379, 0.007, 0.5423], ["La", "4e", 0.1189, 0.5097, 0.9731], ["Mg", "2a", 0, 0, 0], ["Ti", "2b", 0.5, 0, 0], ["Ti", "4e", 0.2565, 0.0019, 1.0089], ["O", "4e", 0.0172, 0.7063, 0.2061], ["O", "4e", 0.1357, 0.0672, 0.0083], ["O", "4e", 0.2364, 0.718, 0.2147], ["O", "4e", 0.2768, 0.215, 0.2823], ["O", "4e", 0.3786, 0.5797, 0.4787], ["O", "4e", 0.4799, 0.2124, 0.2876]], "relaxed_in": "r²SCAN", "starting_structure": "a calculated one from the Alexandria database"}, "values": {"sites": {"Ca": {"Vzz_1e21_V_per_m2": -1.99, "asymmetry": 0.11, "isotope": "43Ca", "quadrupole_coupling_size_MHz": 1.97, "highest_NQR_line_MHz": 0.421}, "La": {"Vzz_1e21_V_per_m2": 11.1, "asymmetry": 0.93, "Vzz_axis": "at 79° to its shortest bond (to O)", "isotope": "139La", "quadrupole_coupling_size_MHz": 55.5, "highest_NQR_line_MHz": 10.8}, "Mg": {"Vzz_1e21_V_per_m2": 2.7, "asymmetry": 0.1, "isotope": "25Mg", "quadrupole_coupling_size_MHz": 13.0, "highest_NQR_line_MHz": 3.89}, "Ti1": {"Vzz_1e21_V_per_m2": -2.53, "asymmetry": 0.28, "isotope": "49Ti", "quadrupole_coupling_size_MHz": 15.1, "highest_NQR_line_MHz": 3.21}, "Ti2": {"Vzz_1e21_V_per_m2": -3.2, "asymmetry": 0.2, "isotope": "49Ti", "quadrupole_coupling_size_MHz": 19.1, "highest_NQR_line_MHz": 4.07}, "O1": {"Vzz_1e21_V_per_m2": 2.3, "asymmetry": 0.48, "isotope": "17O", "quadrupole_coupling_size_MHz": 1.43, "highest_NQR_line_MHz": 0.411}, "O2": {"Vzz_1e21_V_per_m2": 0.8, "asymmetry": 0.55, "isotope": "17O", "quadrupole_coupling_size_MHz": 0.497, "highest_NQR_line_MHz": 0.142}, "O3": {"Vzz_1e21_V_per_m2": -1.86, "asymmetry": 0.76, "isotope": "17O", "quadrupole_coupling_size_MHz": 1.15, "highest_NQR_line_MHz": 0.317}, "O4": {"Vzz_1e21_V_per_m2": 1.56, "asymmetry": 0.92, "isotope": "17O", "quadrupole_coupling_size_MHz": 0.963, "highest_NQR_line_MHz": 0.258}, "O5": {"Vzz_1e21_V_per_m2": 1.2, "asymmetry": 0.81, "isotope": "17O", "quadrupole_coupling_size_MHz": 0.741, "highest_NQR_line_MHz": 0.202}, "O6": {"Vzz_1e21_V_per_m2": 2.05, "asymmetry": 0.87, "isotope": "17O", "quadrupole_coupling_size_MHz": 1.27, "highest_NQR_line_MHz": 0.342}}}, "ground_state": {"method": "r²SCAN", "program": "dft", "energy_above_hull_meV_per_atom": 23, "magnetic_order": "none"}, "notes_on_the_results": {"notes": ["Where the asymmetry is near 1, Vzz's sign and axis say little.", "The remaining notes are on the crystal's structure and ground state.", "Another structure of this formula, one from the Materials Project in space group P1, lies 9 meV per atom below the crystal."]}, "run_times": {"this_property": ["r²SCAN single point with electric field gradients (40 atoms, 100 k-points): 14 s on 16 vCPUs (AMD EPYC)."]}}